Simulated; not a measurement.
{"formula": "Zr2CoPt3Si4", "space_group": "P-4m2", "property": "orbital make-up of the electronic states", "method": {"name": "r²SCAN, with Löwdin's projections of the states", "program": "our DFT code", "known_error": "In our tests on 61 crystals, our DFT code and VASP agreed within 0.05 eV on a centre and 1 point on a share nine times in ten, but another choice of orbitals often changes a share by 10 to 60% of itself, and typically moves a centre by 0.1 eV, or by 0.3 for an early metal's d and 0.7 for a metal's p."}, "notes": ["Our DFT code projects the states on free atoms' orbitals, made orthogonal by Löwdin's method, and our own script averages over energy, so counts and shares are approximate.", "A shell's centre is the mean energy of the middle 80% of its filled states, over all its element's atoms, and its marks are the means around their 10% and 90% points. Its count includes its share of the bonds, so a formally empty shell has one too.", "Energies are from the Fermi level, and states are counted down to −12 eV, or −17 for Zr 4d and Si 3p. A shell may have gaps between its marks, so its centre is a mean and needn't be a level. Weight in a distant band can pull a mark far out, and the centre too.", "Densities of states are of both spins, and are converged to about 5%, except beside narrow peaks and in dips. Those at the Fermi level are averaged over about 0.1 eV, so beside a steep edge they take in its tail.", "The rest of the states lies in shells that aren't named, such as most elements' outer s, or in no orbital, as between the atoms. Most metals' empty p shells aren't projected on, so their neighbours' counts and shares take in part of that weight.", "These states are calculated without spin–orbit coupling, which would split Pt 5d.", "The remaining notes are on the crystal's structure and ground state.", "r²SCAN puts the magnetic metals Cr, Fe and Co too low in energy beside many of their compounds, so one that has been made can seem unstable, most of all where that element is among its competing phases.", "r²SCAN can give a metal moments that are too large, or that the real one lacks, and can choose the wrong order."], "values": {"filled_shells": {"Zr 4d": {"electrons_per_atom": 3.1, "centre_eV": -2.68, "lower_mark_eV": -7.2, "upper_mark_eV": -0.6}, "Co 3d": {"electrons_per_atom": 7.9, "centre_eV": -2.27, "lower_mark_eV": -4.4, "upper_mark_eV": -1.1}, "Pt 5d": {"electrons_per_atom": 8.9, "centre_eV": -5.04, "lower_mark_eV": -7.1, "upper_mark_eV": -2.6}, "Si 3p": {"electrons_per_atom": 3.0, "centre_eV": -4.61, "lower_mark_eV": -8.3, "upper_mark_eV": -1.2}}, "states_at_the_fermi_level_per_eV_per_atom": 0.15, "mean_states_per_eV_per_atom_in_ranges_from_the_fermi_level": {"−1.5 to 0 eV": 0.52, "−0.3 to 0 eV": 0.17, "0 to 0.3 eV": 0.25, "0 to 1.5 eV": 0.42}, "shares_at_the_fermi_level_percent": {"Zr 4d": 34, "Si 3p": 23, "Co 3d": 15, "Pt 5d": 13, "the rest": 15}, "states_at_the_fermi_level_per_eV_per_atom_of_its_element": {"Zr 4d": 0.25, "Co 3d": 0.22, "Pt 5d": 0.066, "Si 3p": 0.087}}, "structure": {"cell": {"a": 3.821, "c": 10.63}, "sites": [["Zr", "2g", 0, 0.5, 0.2184], ["Co", "1a", 0, 0, 0], ["Pt", "1b", 0.5, 0.5, 0], ["Pt", "2g", 0, 0.5, 0.6412], ["Si", "1c", 0.5, 0.5, 0.5], ["Si", "1d", 0, 0, 0.5], ["Si", "2g", 0, 0.5, 0.8644]], "relaxed_in": "r²SCAN", "starting_structure": "a calculated one from the Alexandria database"}, "ground_state": {"method": "r²SCAN", "program": "our DFT code", "energy_above_hull_meV_per_atom": 26, "magnetic_order": "antiferromagnetic"}, "notes_on_the_results": {"notes": ["Within 1.5 eV of the Fermi level the density of states, per eV and atom and averaged over about 0.1 eV, is highest (0.91) at −1.15 eV. Within 1.5 eV of the Fermi level it is lowest (0.15) at −0.05 eV."]}, "run_times": {"this_property": ["Our DFT code, r²SCAN single point with density of states, 2 runs (20 atoms, 180 k-points, 1,071-point k-mesh for the density of states, spin-polarised): 1.7 to 3.0 min each on 16 vCPUs (AMD EPYC)."]}}